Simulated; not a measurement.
{"formula": "RaGa2Se4", "space_group": "Cccm", "property": "relaxed structure and formation energy", "method": {"name": "r²SCAN+rVV10", "program": "dft", "known_error": "On compounds with a large volume per atom in our tests, it missed measured formation enthalpies by 0.06 eV per atom and volumes by 1.7% on average."}, "notes": ["A learned potential took the relaxation's first steps, and DFT finished it. No distortion of lower symmetry was looked for, except any that an order of spins or orbitals brings, so the crystal may be unstable against one.", "The values with spin–orbit coupling rest on a further run, with no atom moved. All the others leave it out.", "The hull is built from a list of measured and predicted phases of these elements, in the same method. Most of those were relaxed by a learned potential and then loosely by DFT, which in a few left the potential's cell as it was.", "A label such as Se1 counts that element's sites, in the structure's order.", "The formation energy is relative to bcc Ra, α-Ga and trigonal Se.", "Nearly all the compounds of Ra from which the hull is built are copies of like elements' compounds, so a missing competing phase is likelier than usual.", "Radium has no stable isotope, so this crystal is radioactive.", "The gap in r²SCAN+rVV10 is typically 20 to 30% too narrow, by our tests.", "With spin–orbit coupling a gap in r²SCAN+rVV10 is usually too narrow, so it needn't be nearer the real one than the gap without."], "structure": {"cell": {"a": 6.272, "b": 11.544, "c": 11.594}, "sites": [["Ra", "4a", 0, 0, 0.25], ["Ga", "8l", 0.0005, 0.2561, 0], ["Se", "8k", 0.25, 0.25, 0.1592], ["Se", "8l", 0.2423, 0.9096, 0]], "relaxed_in": "r²SCAN+rVV10", "before_relaxation": {"source": "a guess, made by putting other elements into another crystal's structure, with its cell estimated from like compounds, by learned potentials and a fit to DFT's volumes", "space_group": "Cccm", "cell": {"a": 6.333, "b": 11.755, "c": 11.799}, "sites": [["Ra", "4a", 0, 0, 0.25], ["Ga", "8l", 0.0008, 0.2562, 0], ["Se", "8k", 0.25, 0.25, 0.1561], ["Se", "8l", 0.2401, 0.9058, 0]]}}, "values": {"formation_energy_eV_per_atom": -1.246, "energy_above_hull_meV_per_atom": 0, "cohesive_energy_eV_per_atom": 3.89, "band_gap_eV": 2.26, "gap_is_direct": false, "least_direct_gap_eV": 2.41, "density_g_per_cm3": 5.39, "volume_Å3_per_atom": 29.98, "magnetic_order": "none", "formation_energy_with_spin_orbit_eV_per_atom": -1.243, "band_gap_with_spin_orbit_eV": 2.09, "least_direct_gap_with_spin_orbit_eV": 2.39, "dimensions_of_bonding": 3, "is_polar": false, "nearest_neighbours_Å": {"Ga–Se": 2.4, "Ra–Se": 3.44}, "neighbours": {"Ra": "8 Se (4 at 3.44 and 4 at 3.45 Å)", "Ga": "4 Se (1 at 2.40, 2 at 2.42 and 1 at 2.45 Å) [GaSe₄ tetrahedron, angles 99 to 117°]", "Se1": "2 Ga at 2.42 Å (81° apart) and 2 Ra at 3.45 Å", "Se2": "2 Ga at 2.40 and 2.45 Å (81° apart) and 2 Ra at 3.44 Å"}, "shortest_distances_of_other_pairs_Å": {"Ga–Ga": 3.13}, "lowest_mixture_of_other_formulas": [{"formula": "RaGa4Se7", "space_group": "Pc", "share_of_atoms": 0.686, "formation_energy_eV_per_atom": -1.034, "structure_is_by_analogy": true}, {"formula": "Ra3Ga2Se6", "space_group": "C2/c", "share_of_atoms": 0.314, "formation_energy_eV_per_atom": -1.631, "structure_is_by_analogy": true}], "energy_above_that_mixture_meV_per_atom": -24}, "notes_on_the_results": {"notes": ["Through its 8 Se, Ra shares edges with 2 Ra and 4 Ga, and corners with 4 Ra and 8 Ga. Through its 4 Se, Ga shares edges with 2 Ra and 2 Ga, and corners with 4 Ra.", "Another structure of this formula, one built by analogy with a form of BaGa₂Te₄, in space group I422, lies 6 meV per atom above the crystal.", "The relaxed crystal is itself among the listed phases, one built by analogy with a form of BaGa₂Se₄.", "No moments survive from a start with parallel spins.", "The band gap is indirect, from Γ to the zone-boundary point k = (0, 1, 0). The least direct gap lies at the zone-boundary point k = (0, 1, 0). Here k is in the reciprocal axes of the conventional cell."]}, "run_times": {"relaxation_and_ground_state": ["The learned potential PET-MAD, first guess at the structure, which DFT may not use (14 atoms): 9 s on 4 vCPUs (AMD EPYC).", "r²SCAN+rVV10 single point, 2 runs (14 atoms): 35 s (16 k-points) and 61 s (24 k-points, spin-polarised) on 4 vCPUs (Intel Xeon).", "r²SCAN+rVV10 single point (14 atoms, 108 k-points): 30 s on 16 vCPUs (Intel Xeon).", "r²SCAN+rVV10 relaxation (14 atoms, 24 k-points, 5 steps): 64 s on 16 vCPUs (Intel Xeon).", "r²SCAN+rVV10 single point with band energies (14 atoms, 24 k-points, bands at 50 k-points): 39 s on 16 vCPUs (Intel Xeon).", "r²SCAN+rVV10 single point with band energies (14 atoms, 24 k-points, bands at 9 k-points): 85 s on 4 vCPUs (Intel Xeon).", "r²SCAN+rVV10+SOC single point with band energies, 2 runs (14 atoms, 16 k-points): 2.5 min (bands at 10 k-points) and 13 min (with a search for the band edges over many further k-points) on 16 vCPUs (Intel Xeon).", "Together these used 4.9 vCPU-hours."]}}